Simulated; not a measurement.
{"formula": "YSc4S5", "space_group": "Immm", "property": "relaxed structure and formation energy", "method": {"name": "r²SCAN", "program": "dft", "known_error": "On compounds other than oxides and halides in our tests, it missed measured formation enthalpies by 0.06 eV per atom and volumes by 1.6% on average. Its competing phases and elements may have used any of our builds. Put on one zero, their energies agreed within 0.13 meV per atom in nine of ten, but about one magnetic run in fifty ended in another state."}, "notes": ["A learned potential took the relaxation's first steps, and DFT finished it. No distortion of lower symmetry was looked for, except any that an order of spins or orbitals brings, so the crystal may be unstable against one.", "The hull is built from a list of measured and predicted phases of these elements, in the same method. Most of those were relaxed by a learned potential and then loosely by DFT, which in a few left the potential's cell as it was.", "In our tests the cohesive energies of 22 transition metals missed by 0.4 eV per atom on average, and a compound carries its elements' errors in proportion.", "The states at the Fermi level are averaged over about 0.1 eV.", "A label such as Sc1 counts that element's sites, in the structure's order.", "The formation energy is relative to hcp Y (ferromagnetic in r²SCAN, unlike the real metal; the moments lower that metal by about 40 meV per Y atom), hcp Sc (ferromagnetic in r²SCAN, unlike the real metal; the moments lower that metal by about 40 meV per Sc atom) and orthorhombic S₈.", "Our list of phases has no other structure of this formula, so none was compared."], "structure": {"cell": {"a": 3.724, "b": 5.295, "c": 18.661}, "sites": [["Y", "2a", 0, 0, 0], ["Sc", "4i", 0, 0, 0.203], ["Sc", "4i", 0, 0, 0.3993], ["S", "2d", 0.5, 0, 0.5], ["S", "4j", 0.5, 0, 0.1064], ["S", "4j", 0.5, 0, 0.3009]], "relaxed_in": "r²SCAN", "before_relaxation": {"source": "a calculated one from the Alexandria database", "space_group": "Immm", "cell": {"a": 3.735, "b": 5.296, "c": 18.729}, "sites": [["Y", "2a", 0, 0, 0], ["Sc", "4i", 0, 0, 0.2031], ["Sc", "4i", 0, 0, 0.3994], ["S", "2d", 0.5, 0, 0.5], ["S", "4j", 0.5, 0, 0.1065], ["S", "4j", 0.5, 0, 0.3009]]}}, "values": {"formation_energy_eV_per_atom": -2.122, "energy_above_hull_meV_per_atom": 29, "cohesive_energy_eV_per_atom": 5.62, "band_gap_eV": 0.0, "states_at_fermi_level_per_eV_per_atom": 0.51, "unenhanced_sommerfeld_coefficient_mJ_per_K2_per_mol_of_atoms": 1.2, "density_g_per_cm3": 3.87, "volume_Å3_per_atom": 18.4, "magnetic_order": "none", "dimensions_of_bonding": 3, "is_polar": false, "nearest_neighbours_Å": {"Sc–S": 2.59, "Y–S": 2.65}, "neighbours": {"Y": "6 S (2 at 2.65 and 4 at 2.72 Å) [YS₆ octahedron, angles 86 to 94°]", "Sc1": "6 S (2 at 2.59, 2 at 2.61 and 2 at 2.65 Å) and 11 Sc at 3.66 to 3.76 Å [ScS₆ octahedron]", "Sc2": "6 S (2 at 2.61 and 4 at 2.65 Å) and 8 Sc (1 at 3.66, 2 at 3.72 and 5 at 3.76 Å) [ScS₆ octahedron]", "S1": "4 Sc at 2.65 Å and 2 Y at 2.65 Å", "S2": "4 Sc (2 at 2.59 and 2 at 2.65 Å) and 2 Y at 2.72 Å", "S3": "6 Sc (4 at 2.61 and 2 at 2.65 Å)"}, "shortest_distances_of_other_pairs_Å": {"Y–Y": 3.72, "Y–Sc": 3.74}, "lowest_mixture_of_other_formulas": [{"formula": "ScS", "space_group": "P6_3/mmc", "share_of_atoms": 0.8, "formation_energy_eV_per_atom": -2.123, "structure_is_by_analogy": true}, {"formula": "YS", "space_group": "Fm-3m", "share_of_atoms": 0.2, "formation_energy_eV_per_atom": -2.264, "structure_is_from": "the Materials Project"}], "energy_above_that_mixture_meV_per_atom": 29}, "notes_on_the_results": {"notes": ["Through its 6 S, Y shares edges with 2 Y and 10 Sc, and corners with 2 Y (Y–S–Y 180°) and 4 Sc. Through its 6 S, Sc1 shares edges with 1 Y and 11 Sc, and corners with 2 Y and 4 Sc (Sc–S–Sc 177 to 180°). Through its 6 S, Sc2 shares edges with 4 Y and 8 Sc, and corners with 6 Sc (Sc–S–Sc 175 to 180°).", "No lower state came from starting with parallel or opposed spins."]}, "run_times": {"relaxation_and_ground_state": ["The learned potential PET-MAD, first guess at the structure, which DFT may not use (10 atoms): 14 s on 4 vCPUs (AMD EPYC).", "r²SCAN single point, 11 runs (10 atoms): from 10 s (64 k-points, spin-polarised) to 21 s (240 k-points, spin-polarised, light settings) on 4 vCPUs (AMD EPYC), summing to 2.7 min.", "r²SCAN single point, 3 runs (20 atoms, spin-polarised, light settings): from 10 s (96 k-points) to 17 s (100 k-points) on 16 vCPUs (AMD EPYC), summing to 43 s.", "r²SCAN relaxation, 2 runs (10 atoms): 9 s (240 k-points, 5 steps) and 13 s (480 k-points, 4 steps) on 16 vCPUs (AMD EPYC).", "r²SCAN single point with band energies (10 atoms, 288 k-points, bands at 216 k-points): 9 s on 16 vCPUs (AMD EPYC).", "Together these used 31 vCPU-minutes."]}}